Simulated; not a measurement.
{"formula": "Zn4P6N12S", "space_group": "I-43m", "property": "vacancy", "of": {"defect": "Zn vacancy", "charge": 0}, "method": {"name": "r²SCAN supercell, relaxed in a fixed cell", "program": "dft", "known_error": "In 25 pure metals the vacancy's energy was 0.3 eV from the measured one on average and up to 1.1 eV off, and five vacancies other than O's in compounds with a gap were 0.2 to 1.1 eV too low; no alloy or metallic compound was checked, and of magnetic compounds only two oxides, whose O vacancies were 0.3 and 0.9 eV too high."}, "notes": ["It is in a supercell of 92 atoms that repeats every 11.6 Å.", "In the compound the chemical potential of Zn is at most its element's, and wherever it is lower, the vacancy costs less by as much.", "Only the neutral defect was calculated, though in a crystal with a gap a charged one may cost less.", "The remaining notes are on the crystal's structure and ground state.", "The gap in r²SCAN is typically 20 to 30% too narrow, by our tests."], "caution": "Some of these results are doubtful; see the notes after them.", "structure": {"cell": {"a": 8.176}, "sites": [["Zn", "8c", 0.1658, 0.1658, 0.1658], ["P", "12d", 0.25, 0.5, 0], ["N", "24g", 0.1401, 0.1401, 0.41], ["S", "2a", 0, 0, 0]], "relaxed_in": "r²SCAN", "starting_structure": "a calculated one from the Materials Project"}, "values": {"formation_energy_with_its_atom_put_in_its_element_eV": 5.89, "the_same_with_no_atom_moved_eV": 6.16, "element_as": "hcp Zn (space group P6_3/mmc)", "change_of_net_moment_muB": 2.0}, "ground_state": {"method": "r²SCAN", "program": "dft", "energy_above_hull_meV_per_atom": 0, "magnetic_order": "none"}, "notes_on_the_results": {"notes": ["Relaxing moves the nearest atoms: 3 N by 0.06 Å outwards; 1 S by 0.16 Å outwards.", "The crystal's gap in r²SCAN is 4.79 eV, and the vacancy leaves 1.0 electrons in it, about 0.2 eV above the valence band, and 2.0 empty states in it, about 0.3 eV above the valence band.", "Many real oxides, nitrides and halides trap a hole on one or two anions beside a cation's vacancy, and a functional without exact exchange tends to spread it. So such a vacancy's empty levels may lie much deeper in the gap, and nothing here shows that it is a shallow acceptor.", "A learned potential (PET-OMat) gave DFT its first guess, and found no other low minimum by pushing the atoms around this vacancy. Two further starting structures for DFT had a new bond between two of the vacancy's anions. Those gave no clearly lower form."]}, "run_times": {"this_property": ["The learned potential PET-OMat, relaxations of a supercell with a vacancy (91 atoms, 1 defect position): 1.8 min on 16 vCPUs (AMD EPYC).", "r²SCAN relaxation in a fixed cell, 7 runs (2×2×2 k-mesh): from 17 s (92 atoms, 5 steps) to 55 s (91 atoms, spin-polarised, 5 steps) on 16 vCPUs (AMD EPYC), summing to 4.8 min.", "r²SCAN single point, 14 runs (91 atoms, spin-polarised): from 23 s to 53 s (both of those: 2×2×2 k-mesh) on 16 vCPUs (AMD EPYC), summing to 9.1 min.", "r²SCAN single point, 2 runs (23 atoms): 10 s (32 k-points) and 12 s (4×4×4 k-mesh) on 4 vCPUs (AMD EPYC).", "Together these used 4.2 vCPU-hours.", "Its runs, timed or not, include those on the perfect crystal, but not any shared ones behind its element's energy."]}}